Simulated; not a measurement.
{"formula": "LaCu6In6", "space_group": "Immm", "property": "electric field gradients and quadrupole couplings", "method": {"name": "r²SCAN", "program": "dft", "known_error": "In our tests on 74 crystals, 83 quadrupole couplings of various elements lay typically 10% from the measured ones, and within 25% four times in five, though small ones can be far off."}, "notes": ["The gradients are for atoms at rest. Vzz is the tensor's principal value of largest size. A coupling is the size of eQVzz/h, for the isotope's tabulated quadrupole moment Q (Stone, IAEA, INDC(NDS)-0833, 2021). A site's number counts its element's sites in the structure's order.", "Spin–orbit coupling is left out, which can move the gradients at and beside In. In our tests it moved some heavy elements' by next to nothing, and Bi's in Bi₂Se₃ by over half."], "caution": "Some of these results are doubtful; see the notes after them.", "values": {"sites": {"La": {"Vzz_1e21_V_per_m2": -2.69, "asymmetry": 0.59, "isotope": "139La", "quadrupole_coupling_size_MHz": 13.4, "highest_NQR_line_MHz": 2.76}, "Cu1": {"Vzz_1e21_V_per_m2": 2.01, "asymmetry": 0.29, "Vzz_axis": "along b", "isotope": "63Cu", "quadrupole_coupling_size_MHz": 10.7, "highest_NQR_line_MHz": 5.41}, "Cu2": {"Vzz_1e21_V_per_m2": 2.14, "asymmetry": 0.18, "Vzz_axis": "at 78° to its shortest bond (to Cu)", "isotope": "63Cu", "quadrupole_coupling_size_MHz": 11.4, "highest_NQR_line_MHz": 5.73}, "In1": {"Vzz_1e21_V_per_m2": -5.59, "asymmetry": 0.73, "isotope": "115In", "quadrupole_coupling_size_MHz": 104, "highest_NQR_line_MHz": 16.6}, "In2": {"Vzz_1e21_V_per_m2": 10.7, "asymmetry": 0.13, "isotope": "115In", "quadrupole_coupling_size_MHz": 201, "highest_NQR_line_MHz": 33.4}, "In3": {"Vzz_1e21_V_per_m2": 11.3, "asymmetry": 0.49, "isotope": "115In", "quadrupole_coupling_size_MHz": 211, "highest_NQR_line_MHz": 34.5}}}, "structure": {"cell": {"a": 5.442, "b": 9.217, "c": 9.327}, "sites": [["La", "2a", 0, 0, 0], ["Cu", "4h", 0, 0.2646, 0.5], ["Cu", "8k", 0.25, 0.25, 0.25], ["In", "4g", 0, 0.3402, 0], ["In", "4i", 0, 0, 0.3456], ["In", "4j", 0.5, 0, 0.1906]], "relaxed_in": "r²SCAN", "starting_structure": "a calculated one from the Alexandria database"}, "ground_state": {"method": "r²SCAN", "program": "dft", "energy_above_hull_meV_per_atom": 20, "magnetic_order": "none"}, "notes_on_the_results": {"notes": ["By Löwdin's projections, Cu1's d orbitals hold 9.76 electrons, and dxy + dx²−y² − (dxz + dyz)/2 − dz² is +0.01, with z along the axis of Vzz; Cu2's d orbitals hold 9.76 electrons, and dxy + dx²−y² − (dxz + dyz)/2 − dz² is +0.01, with z along the axis of Vzz. These counts move charge from anions to cations, so they compare only between sites with like neighbours, and to about 0.03 electron. A positive imbalance makes Vzz more positive, but uneven p orbitals, which aren't counted, often outweigh it.", "At La, In1, In2 and In3, a coarser mesh of k-points may change the gradient by up to a quarter, or by 0.04 × 10²¹ V/m² where it is small."]}, "run_times": {"this_property": ["r²SCAN single point with electric field gradients, 2 runs (13 atoms): 15 s (384 k-points) and 23 s (864 k-points) on 16 vCPUs (AMD EPYC).", "r²SCAN single point (13 atoms, 384 k-points): 23 s on 16 vCPUs (AMD EPYC).", "Together these used 16 vCPU-minutes."]}}